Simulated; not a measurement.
{"formula": "Cu8TeS4", "space_group": "Cm", "property": "Bader charges", "method": {"name": "r²SCAN, with Bader's analysis of the density", "program": "our DFT code", "known_error": "In our tests on over 100 crystals, our DFT code's and VASP's mean charges of an element differed by 0.01 e in the median, and by about 0.3 e at most, in perchlorates, where our DFT code's match a calculation with all the electrons."}, "notes": ["Sites are numbered by element in the order of the structure's list, and are given only where an element's atoms differ by 0.05 e or more.", "A Bader charge is not an oxidation state: in a salt it's usually smaller, and in an alloy it also counts how the atoms share the space.", "Our own script averages the atoms' charges, and gives any maximum of the density on a bond between two like atoms of a non-metal or metalloid to those atoms.", "Electrons between the atoms, as in an electride, count as an atom's unless the density has a maximum there.", "The values leave out spin–orbit coupling."], "caution": "The crystal's structure or ground state is in some doubt; see the notes after the results.", "structure": {"cell": {"a": 15.411, "b": 3.754, "c": 11.093, "beta": 133.35}, "sites": [["Cu", "2a", 0, 0, 0], ["Cu", "2a", -0.0029, 0, 0.6017], ["Cu", "2a", 0.1556, 0, 0.4131], ["Cu", "2a", 0.3844, 0, 0.6342], ["Cu", "2a", 0.3961, 0, 0.0301], ["Cu", "2a", 0.6186, 0, 0.8369], ["Cu", "2a", 0.6149, 0, 0.6094], ["Cu", "2a", 0.7782, 0, 0.4091], ["Te", "2a", 0.3719, 0, 0.3684], ["S", "2a", 0.1961, 0, 0.8194], ["S", "2a", 0.52, 0, 0.9134], ["S", "2a", 0.7367, 0, 0.5663], ["S", "2a", 0.9719, 0, 0.1711]], "relaxed_in": "r²SCAN", "starting_structure": "a calculated one from the Alexandria database"}, "values": {"mean_charges_e": {"Cu": 0.42, "Te": -0.19, "S": -0.79}, "charges_of_unlike_sites_e": {"Cu1": 0.53, "Cu2": 0.25, "Cu3": 0.46, "Cu4": 0.4, "Cu5": 0.56, "Cu6": 0.47, "Cu7": 0.44, "Cu8": 0.26, "S1": -0.82, "S2": -0.78, "S3": -0.8, "S4": -0.77}, "mean_basin_volumes_Å3": {"Cu": 13.6, "Te": 33.6, "S": 22.8}}, "ground_state": {"method": "r²SCAN", "program": "our DFT code", "energy_above_hull_meV_per_atom": 75, "magnetic_order": "none"}, "notes_on_the_results": {"notes": ["The remaining notes are on the crystal's structure and ground state.", "Started from a learned potential's guess instead, DFT relaxes the crystal into another form, with space group Cm and 16.87 Å³ per atom, which is 9 meV per atom lower.", "Another structure of this formula, one from Alexandria in space group Cm too but with its atoms arranged differently, lies 8 meV per atom below the crystal."]}, "run_times": {"this_property": ["Our DFT code, r²SCAN single point with Bader charges (13 atoms, 432 k-points): 87 s on 16 vCPUs (Intel Xeon)."]}}